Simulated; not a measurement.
{"formula": "NaYMgCl6", "space_group": "P-31c", "property": "effective masses", "method": {"name": "r²SCAN+rVV10 without spin–orbit coupling or phonons, as the bare bands' conductivity masses, averaged over each edge's carriers at 300 K", "program": "The DFT code and BoltzTraP2 26.3.1", "known_error": "In our tests against HSE06 with spin–orbit coupling, r²SCAN's mean masses were 8% off for the electrons of 12 semiconductors and 13% off for the holes of nine, which were mostly too light."}, "notes": ["A carrier's mass is the harmonic mean over directions.", "The distance to the next band is the least at one k-point, among the states within 0.1 eV of the edge.", "Coordinates of k are in the reciprocal axes of the conventional cell.", "The remaining notes are on the crystal's structure and ground state.", "The gap of a halide in r²SCAN+rVV10 is typically 25 to 35% too narrow, by our tests."], "structure": {"cell": {"a": 6.579, "c": 12.012}, "sites": [["Na", "2b", 0, 0, 0], ["Y", "2c", "1/3", "2/3", 0.25], ["Mg", "2d", "2/3", "1/3", 0.25], ["Cl", "12i", 0.0156, 0.3615, 0.6302]], "relaxed_in": "r²SCAN+rVV10", "starting_structure": "a calculated one from the Alexandria database"}, "values": {"electron_mass_mₑ": 2.8, "electron_masses_by_direction_mₑ": {"in the ab plane": 2.0, "along c": 23}, "electron_density_of_states_mass_mₑ": 7.8, "effective_density_of_conduction_states_at_300_K_per_cm3": 5.4e+20, "conduction_bottom_at": "near k = (0.67, −0.33, 0.21)", "distance_to_the_next_conduction_band_eV": 0.0, "hole_mass_mₑ": 2.9, "hole_masses_by_direction_mₑ": {"in the ab plane": 14, "along c": 1.1}, "hole_density_of_states_mass_mₑ": 6.2, "effective_density_of_valence_states_at_300_K_per_cm3": 3.9e+20, "valence_top_at": "Γ", "distance_to_the_next_valence_band_eV": 0.01}, "ground_state": {"method": "r²SCAN+rVV10", "program": "dft", "energy_above_hull_meV_per_atom": 1, "magnetic_order": "none"}, "notes_on_the_results": {"notes": ["Two bands meet at the conduction bottom, to within 5 meV."]}, "run_times": {"this_property": ["r²SCAN+rVV10 single point with band energies, 5 runs (18 atoms, 32 k-points): from 6 s (bands at 24 k-points) to 23 s (bands at 320 k-points) on 16 vCPUs, summing to 81 s.", "r²SCAN+rVV10 single point with band energies (18 atoms, 32 k-points, bands at 1 k-point): 8 s on 4 vCPUs (Intel Xeon).", "BoltzTraP2, band interpolation and Boltzmann transport (18 atoms, 16 bands, 296 irreducible k-points): 6 s on 4 vCPUs (Intel Xeon).", "Together these used 23 vCPU-minutes."]}}